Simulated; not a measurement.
{"formula": "TlPb2LaBr8", "space_group": "P2/m", "property": "refractive index and optical absorption", "method": {"name": "r²SCAN with spin–orbit coupling, by independent particles, with the shift that would give HSE06's gap without the coupling, and without excitons, local fields or phonons", "program": "dft", "known_error": "In our tests it missed 15 measured gaps of compounds of Tl, Pb or Bi by 0.4 eV on average, mostly too low, and eight refractive indices were 4% too high."}, "notes": ["Each transition is smeared by 0.1 eV, which limits how well an onset is placed.", "r²SCAN misplaces the f levels of La, so the transitions from or to them are unreliable.", "If this is a halide perovskite, its gap with the coupling is far too narrow: in our tests by 0.5 eV with germanium, and in static cubic cells by 1.1 to 2.1 with tin and 1.5 with lead.", "The remaining notes are on the crystal's structure and ground state.", "Without spin–orbit coupling, the gap in r²SCAN+rVV10 of a halide of Tl or Pb is typically about 10% too narrow.", "With spin–orbit coupling a gap in r²SCAN+rVV10 is usually too narrow, so it needn't be nearer the real one than the gap without."], "values": {"refractive_index_at_long_wavelengths": 2.08, "electronic_permittivity": 4.33, "refractive_index_at_589_nm": 2.19, "refractive_index_at_589_nm_by_polarisation": {"at 22° from c": 2.16, "at 23° from a": 2.19, "along b": 2.22}, "birefringence_at_long_wavelengths": 0.058, "birefringence_at_589_nm": 0.057, "abbe_number": 12, "onset_of_direct_absorption_at_1_per_μm_eV": 3.24, "onset_above_band_gap_eV": 0.36, "onset_of_direct_absorption_at_10_per_μm_eV": 3.72, "direct_absorption_at_589_nm_per_μm": 0, "efficiency_of_an_ideal_solar_cell_0.5_μm_thick_by_direct_absorption_percent": 2.2}, "structure": {"cell": {"a": 6.872, "b": 9.162, "c": 7.136, "beta": 90.55}, "sites": [["Tl", "1a", 0, 0, 0], ["Pb", "2l", 0.5, 0.2446, 0.5], ["La", "1b", 0, 0.5, 0], ["Br", "2m", 0.2554, 0, 0.6245], ["Br", "2n", 0.2378, 0.5, 0.6543], ["Br", "4o", 0.2599, 0.2719, 0.1451]], "relaxed_in": "r²SCAN+rVV10", "starting_structure": "a calculated one from the Alexandria database"}, "ground_state": {"method": "r²SCAN+rVV10", "program": "dft", "energy_above_hull_meV_per_atom": 91, "magnetic_order": "none"}, "notes_on_the_results": {"notes": ["Every transition is moved up by 0.45 eV, which without the coupling would make the least direct gap 3.82 eV, as in HSE06. The coupling narrows r²SCAN's least direct gap by 0.58 eV, to 2.79 eV, which the shift makes 3.24 eV. It narrows r²SCAN's band gap by 0.56 eV, and the same change turns the 3.45 eV in HSE06 into 2.89 eV.", "The polarisations' onsets lie close together: their spread, from where one reaches 1 per μm to where all do, is 0.04 eV.", "Up to 10 eV, the mean ε₂, smoothed by 0.1 eV, has peaks of 3.5 at 4.1 eV, 5.6 at 5.0 eV and 5.6 at 6.2 eV.", "Sunlight (AM1.5G) offers 2.5 mA/cm² above the band gap of 2.89 eV, of which a film 500 nm thick on a mirror, with no reflection at its front, absorbs 0.9 by direct transitions. With only the radiative loss of a perfect absorber with that gap, a film's efficiency would be 2.2%. With so indirect a gap a real film also absorbs with a phonon's help, as silicon does, and could be far more efficient.", "Without the coupling, by the same functional and shift, absorption would reach 1 per μm at 3.85 eV, which is 0.40 eV above its band gap of 3.45 eV; the spread between polarisations would be 0.30 eV; the index at 589 nm would be 2.13; the Abbe number would be 16.4; a film's efficiency would be 0.1%."]}, "run_times": {"this_property": ["r²SCAN single point, 2 runs (12 atoms): 16 s (24 k-points) and 37 s (96 k-points) on 4 vCPUs (Intel Xeon).", "r²SCAN single point with band energies, 2 runs (12 atoms, 24 k-points): 6 s (bands at 66 k-points) and 8 s (bands at 42 k-points) on 16 vCPUs (Intel Xeon).", "r²SCAN single point with band energies (12 atoms, 24 k-points, bands at 20 k-points): 28 s on 4 vCPUs (Intel Xeon).", "HSE06 single point with band energies (12 atoms, 24 k-points, bands at 7 k-points): 28 s on 16 vCPUs (Intel Xeon).", "r²SCAN+SOC single point with band energies (12 atoms, 24 k-points, with a search for the band edges over many further k-points): 17 s on 16 vCPUs (Intel Xeon).", "r²SCAN+SOC single point with independent-particle optics (12 atoms, 64 k-points, 512-point k-mesh for the optics, 284 bands): 11 min on 16 vCPUs (AMD EPYC).", "r²SCAN single point with independent-particle optics (12 atoms, 64 k-points, 512-point k-mesh for the optics, 142 bands): 50 s on 16 vCPUs (Intel Xeon).", "r²SCAN single point with independent-particle optics (12 atoms, 36 k-points, 18-point k-mesh for the optics, 142 bands, k·p interpolation between the k-points): 2.1 min on 4 vCPUs (Intel Xeon).", "Together these used 3.6 vCPU-hours."]}}